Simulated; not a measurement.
{"material": "amorphous SiO₂/largely crystalline HfO₂ with an oxide layer of 75% La and 25% Rb", "family": "dipole layers between amorphous silica and largely crystalline hafnia", "design": {"dopant": "Rb", "codopant": "La", "share": 75}, "added_cations_1e14_per_cm2": {"La": 5.44, "Rb": 1.81}, "method": "Learned potentials made this structure. NEP89 quenched the two films, and PET-MAD relaxed them, and then, with every mass set to 25 u, melted the middle of the stack at 5000 K, held it at 3200 K for 4.5 ps, cooled it to 1400 K in 9 ps and then to 100 K, and relaxed it. r²SCAN at 500 eV (PAW, Γ point, dipole correction) then relaxed it for up to 12 steps, towards 0.12 eV/Å. Atoms tagged 0 stayed where the potentials put them, and those tagged 2 moved as one body. The undoped stacks' and crystalline oxides' values were calculated beforehand in the DFT code, with the same PAW files. A threshold shift is the vacuum step of a blank, which is the same stack with a layer of HfO₂, less this stack's.", "check_against_measurements": "This method missed its check: for six elements, differences between mean shifts were 0.32 V off, where 0.25 was allowed and predicting no change gives 0.44. That supports a large change's direction, and not its size. The other quantities are unchecked. No measured shift was compared for Rb.", "limits": "There is no silicon channel, gate metal or fixed charge, and the layer was put at the interface by hand. The potentials have no explicit long-range electrostatics. PET-MAD's energies favour large dipoles more than r²SCAN's do, so it probably exaggerates differences between layers. The slab's free faces can set its gap. The melt's height is fixed by an assumed volume for each oxide, which the added thickness mostly repeats.", "note": "This is one small glass. Its step scatters from glass to glass by 0.6 to 1.2 V, depending on the layer, so only the mean of many is a prediction. A state's shares are as the DFT code divides it among the atoms, and another division would give other shares.", "zero_of_the_shifts": "The blank only adds HfO₂ to HfO₂, which should shift nothing, yet its vacuum step lies 0.26 ± 0.05 V from that of the stack with no layer, for an unknown cause. So the zero of these shifts is unsure by about that much, and those from the blank were mostly more negative than the measured ones.", "threshold_shift_of_all_cells_V": {"mean": -1.153, "standard_error": 0.085, "cells": 126, "mean_from_the_stack_with_no_layer": -0.885}, "r2SCAN": {"vacuum_step_hafnia_less_silica_eV": -0.887, "slab_gap_eV": 3.151, "highest_filled_state_shares": {"Si": 0.05, "O": 0.94, "Hf": 0.0, "La": 0.0, "Rb": 0.01}, "lowest_empty_state_shares": {"Si": 0.0, "O": 0.47, "Hf": 0.52, "La": 0.0, "Rb": 0.0}, "threshold_shift_V": -0.274, "largest_force_left_eV_per_angstrom": 0.387, "dopants": {"La": {"effective_coordination_number": 5.21, "oxygen_bond_angstrom": 2.418, "share_of_its_oxygens_on_Si": 0.29, "share_of_its_oxygens_on_Hf": 0.67}, "Rb": {"effective_coordination_number": 6.42, "oxygen_bond_angstrom": 2.967, "share_of_its_oxygens_on_Si": 0.85, "share_of_its_oxygens_on_Hf": 0.15}}, "Si_O_Si_bridges": 42, "oxygens_on_one_Si": 11, "O_O_bonds": 0}, "structure_from_the_learned_potentials": {"cell_angstrom": [10.5, 10.5, 30.0], "elements": "Si Si O O Si O Si O Si Si O O O O O O Si O O Si O O Si O O O O O Si O O O O Si O O Si Si O O Si O Si Si O O Si Si O O O O O O Si O O O O O O O Si O O Si O Si Si O O Si O O O O O O Hf O Hf O O O Hf O O O O O O O Hf O O Hf O O O Hf O Hf Hf Hf Hf O Hf O Hf Hf O Hf O O O O O Hf O O Hf Hf O O Hf Hf O O O O O O O O O Hf Hf O O O Hf O Hf Hf La O O O O La O O O Rb La O La La La O Rb O", "tags": "010100001110000111011110010011111110011000011100010101100011100111101110222111122111211111221222111121221221211221212112212121111211122211211112111111111111111111", "positions_angstrom": [[4.026, 0.804, 6.227], [9.387, 5.747, 13.836], [7.85, 9.579, 5.381], [7.7, 6.642, 10.245], [6.425, 9.243, 6.139], [7.815, 1.216, 8.595], [9.622, 6.257, 6.056], [5.628, 2.714, 8.874], [4.832, 8.083, 10.796], [2.735, 2.573, 10.871], [1.796, 5.726, 11.841], [0.784, 2.546, 5.536], [5.471, 4.987, 5.588], [0.204, 5.222, 5.356], [9.85, 6.064, 7.675], [5.464, 7.679, 9.374], [6.956, 2.43, 7.994], [1.769, 9.788, 9.43], [6.724, 6.075, 7.648], [6.466, 6.413, 9.183], [10.372, 4.616, 9.861], [3.613, 3.796, 10.296], [1.231, 4.483, 12.668], [9.876, 7.841, 5.709], [8.093, 5.905, 5.547], [4.593, 9.673, 10.992], [2.8, 4.302, 5.476], [1.184, 4.244, 7.549], [7.559, 7.172, 11.784], [7.458, 3.334, 6.889], [1.714, 6.312, 9.094], [2.124, 1.828, 9.579], [8.07, 9.82, 15.274], [4.714, 4.04, 9.154], [5.723, 5.108, 9.815], [3.598, 0.368, 7.761], [8.024, 10.09, 8.505], [1.921, 6.754, 10.61], [5.937, 7.582, 11.95], [4.524, 2.376, 6.071], [1.084, 0.961, 5.839], [5.212, 10.276, 5.755], [9.383, 9.387, 5.951], [8.544, 9.979, 11.464], [10.128, 4.528, 12.964], [8.465, 1.857, 16.1], [1.238, 4.073, 5.937], [2.177, 0.593, 8.549], [4.113, 4.438, 7.728], [4.018, 10.042, 13.54], [6.049, 7.687, 5.74], [3.402, 7.37, 10.95], [2.629, 0.649, 5.359], [8.035, 9.53, 9.977], [7.517, 0.588, 16.117], [6.734, 9.429, 7.741], [9.28, 9.691, 7.556], [1.032, 0.646, 7.427], [9.022, 5.266, 15.316], [1.609, 3.081, 11.919], [0.87, 7.938, 11.041], [10.432, 10.447, 5.258], [4.257, 4.004, 6.171], [7.876, 0.678, 12.185], [8.028, 6.067, 12.877], [1.041, 9.527, 10.838], [10.163, 10.256, 11.208], [0.467, 5.274, 8.569], [3.666, 0.003, 12.067], [8.329, 8.527, 12.239], [3.724, 1.559, 11.665], [6.55, 6.152, 6.054], [5.617, 9.729, 23.93], [8.083, 8.309, 22.588], [3.068, 9.852, 24.043], [4.045, 7.363, 14.492], [1.62, 2.592, 20.315], [0.299, 1.077, 21.995], [0.173, 0.798, 19.751], [0.09, 9.88, 24.086], [9.919, 1.306, 23.733], [3.727, 8.241, 18.684], [0.455, 8.163, 22.136], [2.059, 10.285, 20.313], [9.686, 4.643, 23.6], [7.62, 6.454, 20.64], [9.063, 1.794, 19.122], [1.674, 7.694, 16.542], [4.051, 3.323, 20.12], [0.269, 4.742, 21.884], [3.179, 6.51, 23.971], [8.107, 4.458, 22.416], [5.312, 9.425, 17.922], [0.683, 2.969, 23.88], [8.552, 6.335, 24.061], [6.839, 9.914, 22.36], [3.054, 2.077, 18.006], [2.297, 4.894, 17.421], [5.427, 5.232, 21.747], [2.276, 4.411, 19.325], [5.647, 1.253, 22.125], [2.378, 3.651, 15.794], [4.322, 8.192, 23.482], [2.012, 2.965, 22.354], [4.758, 2.048, 16.653], [2.835, 8.219, 22.067], [1.724, 9.915, 22.437], [5.479, 8.2, 21.77], [4.374, 1.006, 23.734], [7.133, 1.309, 19.49], [2.423, 6.288, 20.178], [9.744, 7.984, 23.638], [0.492, 6.395, 23.942], [1.939, 4.579, 14.121], [2.912, 4.757, 22.127], [9.066, 8.078, 17.912], [5.9, 1.696, 24.742], [4.641, 7.211, 20.099], [6.04, 2.678, 18.226], [8.77, 2.915, 24.442], [7.048, 6.284, 22.544], [9.287, 5.096, 20.281], [8.158, 0.825, 23.012], [7.461, 10.064, 20.45], [4.442, 4.893, 23.636], [5.999, 4.154, 19.69], [4.411, 3.94, 16.135], [3.171, 1.876, 15.285], [7.925, 4.564, 18.884], [3.598, 2.97, 23.805], [9.927, 9.544, 20.051], [5.094, 0.421, 19.413], [9.982, 6.88, 20.024], [5.671, 6.722, 23.918], [2.852, 1.101, 22.213], [1.806, 6.419, 22.373], [3.443, 1.39, 19.876], [3.846, 10.424, 16.876], [6.13, 4.248, 24.422], [0.233, 4.421, 19.051], [1.936, 0.618, 16.414], [6.97, 2.813, 20.803], [8.351, 8.223, 19.706], [6.959, 2.762, 23.503], [5.88, 9.004, 14.305], [0.838, 2.464, 16.282], [2.087, 10.019, 11.989], [0.812, 0.055, 17.976], [6.037, 0.942, 15.497], [3.963, 6.568, 16.619], [6.239, 8.102, 19.196], [5.726, 8.22, 16.411], [4.861, 5.661, 18.894], [10.024, 1.523, 13.736], [2.1, 8.146, 13.944], [7.099, 0.105, 17.664], [9.3, 3.669, 17.125], [1.215, 8.173, 18.898], [9.838, 8.357, 15.879], [1.045, 9.992, 15.051], [8.308, 3.498, 11.009], [10.348, 7.05, 13.917]]}, "structure_after_r2SCAN": {"cell_angstrom": [10.5, 10.5, 30.0], "elements": "Si Si O O Si O Si O Si Si O O O O O O Si O O Si O O Si O O O O O Si O O O O Si O O Si Si O O Si O Si Si O O Si Si O O O O O O Si O O O O O O O Si O O Si O Si Si O O Si O O O O O O Hf O Hf O O O Hf O O O O O O O Hf O O Hf O O O Hf O Hf Hf Hf Hf O Hf O Hf Hf O Hf O O O O O Hf O O Hf Hf O O Hf Hf O O O O O O O O O Hf Hf O O O Hf O Hf Hf La O O O O La O O O Rb La O La La La O Rb O", "tags": "010100001110000111011110010011111110011000011100010101100011100111101110222111122111211111221222111121221221211221212112212121111211122211211112111111111111111111", "positions_angstrom": [[4.026, 0.804, 6.227], [9.473, 5.633, 13.871], [7.85, 9.579, 5.381], [7.787, 6.536, 10.218], [6.425, 9.243, 6.139], [7.815, 1.216, 8.595], [9.622, 6.257, 6.056], [5.628, 2.714, 8.874], [4.919, 8.0, 10.836], [2.793, 2.53, 10.87], [1.869, 5.682, 11.829], [0.784, 2.546, 5.536], [5.471, 4.987, 5.588], [0.204, 5.222, 5.356], [9.85, 6.064, 7.675], [5.562, 7.684, 9.397], [6.952, 2.427, 7.993], [1.786, 9.805, 9.459], [6.724, 6.075, 7.648], [6.516, 6.386, 9.189], [10.365, 4.6, 9.846], [3.652, 3.77, 10.312], [1.366, 4.447, 12.705], [9.876, 7.841, 5.709], [8.093, 5.905, 5.547], [4.701, 9.577, 11.13], [2.8, 4.302, 5.476], [1.184, 4.244, 7.549], [7.656, 7.019, 11.77], [7.442, 3.309, 6.869], [1.731, 6.277, 9.088], [2.136, 1.838, 9.568], [8.291, 9.769, 15.221], [4.723, 4.043, 9.153], [5.728, 5.11, 9.812], [3.598, 0.368, 7.761], [8.024, 10.09, 8.505], [1.974, 6.713, 10.604], [6.044, 7.448, 11.94], [4.524, 2.376, 6.071], [1.084, 0.961, 5.839], [5.212, 10.276, 5.755], [9.383, 9.387, 5.951], [8.597, 9.851, 11.488], [10.271, 4.44, 13.016], [8.792, 1.733, 16.079], [1.238, 4.073, 5.937], [2.177, 0.593, 8.549], [4.113, 4.438, 7.728], [4.113, 10.083, 13.617], [6.049, 7.687, 5.74], [3.473, 7.309, 10.913], [2.629, 0.649, 5.359], [8.088, 9.522, 9.974], [7.789, 0.512, 16.137], [6.734, 9.429, 7.741], [9.28, 9.691, 7.556], [1.032, 0.646, 7.427], [9.059, 5.089, 15.309], [1.705, 3.032, 11.956], [0.924, 7.893, 11.02], [10.432, 10.447, 5.258], [4.257, 4.004, 6.171], [7.835, 0.425, 12.325], [8.137, 5.923, 12.861], [1.099, 9.48, 10.88], [10.208, 10.2, 11.268], [0.467, 5.274, 8.569], [3.725, -0.047, 12.124], [8.444, 8.367, 12.197], [3.783, 1.481, 11.613], [6.55, 6.152, 6.054], [6.233, 9.495, 23.882], [8.699, 8.076, 22.54], [3.684, 9.619, 23.996], [4.438, 7.304, 14.409], [2.097, 2.355, 20.258], [0.872, 0.843, 21.95], [0.575, 0.645, 19.816], [0.707, 9.646, 24.039], [10.535, 1.072, 23.686], [4.159, 8.115, 18.625], [1.048, 7.914, 22.066], [2.54, 10.057, 20.268], [10.302, 4.409, 23.553], [8.152, 6.276, 20.59], [9.462, 1.583, 19.179], [2.117, 7.726, 16.311], [4.532, 3.011, 20.152], [0.839, 4.566, 21.81], [3.795, 6.276, 23.923], [8.723, 4.224, 22.369], [5.69, 9.41, 17.994], [1.299, 2.735, 23.832], [9.168, 6.102, 24.014], [7.455, 9.68, 22.313], [3.4, 2.608, 17.903], [2.651, 5.057, 17.336], [6.022, 4.968, 21.725], [2.711, 4.201, 19.172], [6.263, 1.02, 22.077], [2.728, 3.731, 15.798], [4.938, 7.958, 23.434], [2.628, 2.731, 22.307], [5.153, 2.205, 16.63], [3.451, 7.985, 22.02], [2.34, 9.682, 22.389], [6.067, 7.945, 21.711], [4.99, 0.772, 23.686], [7.517, 1.142, 19.587], [2.943, 6.114, 20.135], [10.36, 7.751, 23.591], [1.108, 6.162, 23.895], [2.156, 4.59, 14.112], [3.529, 4.523, 22.079], [9.467, 7.943, 17.786], [6.516, 1.462, 24.694], [5.063, 7.08, 20.058], [6.422, 2.522, 18.248], [9.386, 2.682, 24.395], [7.664, 6.05, 22.496], [9.803, 4.884, 20.229], [8.774, 0.592, 22.965], [7.979, 9.842, 20.389], [5.058, 4.659, 23.588], [6.372, 3.97, 19.798], [4.814, 4.075, 16.002], [3.559, 1.924, 15.311], [8.364, 4.363, 18.91], [4.214, 2.736, 23.757], [10.422, 9.312, 19.938], [5.548, 0.251, 19.6], [10.463, 6.661, 19.83], [6.287, 6.488, 23.87], [3.468, 0.867, 22.165], [2.422, 6.186, 22.325], [3.766, 1.178, 19.501], [4.145, 10.801, 17.402], [6.746, 4.015, 24.374], [0.69, 4.163, 18.966], [2.222, 0.731, 16.328], [7.475, 2.685, 20.842], [8.816, 8.022, 19.608], [7.576, 2.529, 23.455], [6.157, 9.14, 14.143], [1.176, 2.503, 16.171], [2.164, 9.942, 12.026], [1.377, 0.185, 18.032], [6.311, 0.921, 15.542], [4.549, 6.491, 16.547], [6.666, 7.967, 19.083], [5.932, 8.446, 16.298], [5.331, 5.502, 18.902], [10.16, 1.469, 13.677], [2.423, 7.984, 14.077], [7.479, 0.013, 17.683], [9.579, 3.568, 17.096], [1.678, 8.018, 18.841], [10.131, 8.429, 15.79], [1.29, 10.081, 15.065], [8.394, 3.415, 11.05], [10.417, 6.944, 13.978]]}, "run_times": ["melt and quench of 2 cells with the learned potential PET-MAD, 64 runs (162 atoms): 1,971 to 5,144 s each on 4 vCPUs (AMD EPYC, Intel Xeon).", "r²SCAN relaxation, 126 runs (162 atoms): 99 to 1,410 s each on 16 vCPUs (AMD EPYC, Intel Xeon).", "HSE06 single point, 4 runs (162 atoms): 381 to 1,614 s each on 16 vCPUs (AMD EPYC, Intel Xeon)."]}